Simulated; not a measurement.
{"series": "A metal's adatom takes a ligand from the terrace and desorbs (the metal and its face: Ru on Ru(10-10); the atoms of that element that it already has: 0; its other ligands, which are O atoms: 0; the atoms of that element on the cell's terrace: 1)", "what_changes": "the element that it takes", "about": "These values are gathered from the members' own records, and the series may have further members that aren't given here. A pair of members is compared in the methods that have both. The methods disagree on it if two put it in opposite orders, each by more than any stated margin, and it's otherwise too close to tell if one is within that margin. Signs are counted likewise. A percentage is null where the mean size is within the margin. Agreement between methods doesn't show that they're right.", "quantities": [{"quantity": "the barrier to the ligand's uptake, from the lowest earlier minimum, in eV", "methods_and_checks": ["Plane-wave PAW DFT on slabs in the DFT code, with no zero-point terms. A learned potential proposed the structures, r²SCAN+rVV10 converged them, and any other method is a single point on those. This sort of step hasn't been checked against measurements. In a related check of 14 measured bonds of H, O, Cl and I atoms to metals, r²SCAN+rVV10 overbound by a mean 12% (28% in the four with a halogen), where RPBE erred by 5%. The methods' agreement is therefore also counted without them. Each member's path starts from just one arrangement. So a difference of several tenths of an eV, or as much as a barrier itself, may only reflect the side from which the ligand comes, or a missed path."], "members": [{"member": "O", "note": "Its own record lists a doubt. Its saddle is very loose, or another motion's. The barrier's saddle is that of the approach across the terrace, with the new bond's atoms still 4.2 Å apart. The new bond forms over another saddle than the barrier's, which r²SCAN+rVV10 puts at +0.44 eV from the surface before the step.", "r²SCAN+rVV10": 0.49, "rev-vdW-DF2": 0.55, "RPBE": 0.48}, {"member": "F", "note": "Its own record lists a doubt. The barrier's saddle is that of the approach across the terrace, with the new bond's atoms still 3.1 Å apart. Its path ends 0.35 eV above the lowest adsorbed product found.", "r²SCAN+rVV10": 0.21, "rev-vdW-DF2": 0.18, "RPBE": 0.12}, {"member": "Cl", "note": "Its own record lists a doubt. The barrier's saddle is that of the approach across the terrace, with the new bond's atoms still 3.5 Å apart.", "r²SCAN+rVV10": 0.44, "rev-vdW-DF2": 0.43, "RPBE": 0.37}, {"member": "Br", "note": "Its own record lists a doubt. The barrier's saddle is that of the approach across the terrace, with the new bond's atoms still 4.3 Å apart.", "r²SCAN+rVV10": 0.34, "rev-vdW-DF2": 0.35, "RPBE": 0.46}, {"member": "I", "note": "Its own record lists a doubt. The barrier's saddle is that of the approach across the terrace, with the new bond's atoms still 4.3 Å apart. The new bond forms over another saddle than the barrier's, which r²SCAN+rVV10 puts at +0.10 eV from the surface before the step.", "r²SCAN+rVV10": 0.18, "rev-vdW-DF2": 0.19, "RPBE": 0.19}], "agreement": {"margin": 0.03, "rev-vdW-DF2 against r²SCAN+rVV10": {"on_each_member's_sign": {"agree": 5, "disagree": 0}, "on_each_pair's_order": {"agree": 9, "disagree": 0, "too_close_to_tell": 1}, "mean_difference": 0.008, "mean_absolute_difference_as_percent_of_the_mean_size": 7.2, "mean_absolute_difference_in_changes_between_members_as_percent_of_their_mean_size": 23.5}, "RPBE against r²SCAN+rVV10": {"on_each_member's_sign": {"agree": 5, "disagree": 0}, "on_each_pair's_order": {"agree": 7, "disagree": 1, "too_close_to_tell": 2}, "mean_difference": -0.008, "mean_absolute_difference_as_percent_of_the_mean_size": 18.1, "mean_absolute_difference_in_changes_between_members_as_percent_of_their_mean_size": 58.8}}}, {"quantity": "the reaction energy of the ligand's uptake, to the lowest adsorbed product found, in eV", "methods_and_checks": ["Plane-wave PAW DFT on slabs in the DFT code, with no zero-point terms. A learned potential proposed the structures, r²SCAN+rVV10 converged them, and any other method is a single point on those. This sort of step hasn't been checked against measurements. In a related check of 14 measured bonds of H, O, Cl and I atoms to metals, r²SCAN+rVV10 overbound by a mean 12% (28% in the four with a halogen), where RPBE erred by 5%. The methods' agreement is therefore also counted without them."], "members": [{"member": "O", "note": "Its own record lists a doubt.", "r²SCAN+rVV10": 0.04, "rev-vdW-DF2": -0.01, "RPBE": -0.04}, {"member": "F", "note": "Its own record lists a doubt.", "r²SCAN+rVV10": -0.3, "rev-vdW-DF2": -0.38, "RPBE": -0.49}, {"member": "Cl", "note": "Its own record lists a doubt.", "r²SCAN+rVV10": -0.08, "rev-vdW-DF2": -0.01, "RPBE": 0.04}, {"member": "Br", "note": "Its own record lists a doubt.", "r²SCAN+rVV10": -0.13, "rev-vdW-DF2": -0.07, "RPBE": -0.03}, {"member": "I", "note": "Its own record lists a doubt.", "r²SCAN+rVV10": -0.22, "rev-vdW-DF2": -0.19, "RPBE": -0.26}], "agreement": {"margin": 0.03, "rev-vdW-DF2 against r²SCAN+rVV10": {"on_each_member's_sign": {"agree": 3, "disagree": 0, "too_close_to_tell": 2}, "on_each_pair's_order": {"agree": 9, "disagree": 0, "too_close_to_tell": 1}, "mean_difference": 0.006, "mean_absolute_difference_as_percent_of_the_mean_size": 37.7, "mean_absolute_difference_in_changes_between_members_as_percent_of_their_mean_size": 50.0}, "RPBE against r²SCAN+rVV10": {"on_each_member's_sign": {"agree": 2, "disagree": 2, "too_close_to_tell": 1}, "on_each_pair's_order": {"agree": 8, "disagree": 1, "too_close_to_tell": 1}, "mean_difference": -0.018, "mean_absolute_difference_as_percent_of_the_mean_size": 68.8, "mean_absolute_difference_in_changes_between_members_as_percent_of_their_mean_size": 97.6}}}, {"quantity": "the desorption energy of the lowest adsorbed product found, in eV", "methods_and_checks": ["Plane-wave PAW DFT on slabs in the DFT code, with no zero-point terms. A learned potential proposed the structures, r²SCAN+rVV10 converged them, and any other method is a single point on those. This sort of step hasn't been checked against measurements. In a related check of 14 measured bonds of H, O, Cl and I atoms to metals, r²SCAN+rVV10 overbound by a mean 12% (28% in the four with a halogen), where RPBE erred by 5%. The methods' agreement is therefore also counted without them."], "members": [{"member": "O", "note": "Its own record lists a doubt.", "r²SCAN+rVV10": 6.14, "rev-vdW-DF2": 6.51, "RPBE": 5.22}, {"member": "F", "note": "Its own record lists a doubt.", "r²SCAN+rVV10": 6.24, "rev-vdW-DF2": 6.65, "RPBE": 5.6}, {"member": "Cl", "note": "Its own record lists a doubt.", "r²SCAN+rVV10": 6.3, "rev-vdW-DF2": 6.65, "RPBE": 5.27}, {"member": "Br", "note": "Its own record lists a doubt.", "r²SCAN+rVV10": 6.44, "rev-vdW-DF2": 6.78, "RPBE": 5.4}, {"member": "I", "note": "Its own record lists a doubt.", "r²SCAN+rVV10": 6.67, "rev-vdW-DF2": 7.01, "RPBE": 5.58}], "agreement": {"margin": 0.03, "all methods but RPBE": {"on_each_member's_sign": {"agree": 5, "disagree": 0}, "on_each_pair's_order": {"agree": 9, "disagree": 0, "too_close_to_tell": 1}}, "all methods": {"on_each_member's_sign": {"agree": 5, "disagree": 0}, "on_each_pair's_order": {"agree": 7, "disagree": 2, "too_close_to_tell": 1}}, "rev-vdW-DF2 against r²SCAN+rVV10": {"on_each_member's_sign": {"agree": 5, "disagree": 0}, "on_each_pair's_order": {"agree": 9, "disagree": 0, "too_close_to_tell": 1}, "mean_difference": 0.362, "mean_absolute_difference_as_percent_of_the_mean_size": 5.7, "mean_absolute_difference_in_changes_between_members_as_percent_of_their_mean_size": 13.5}, "RPBE against r²SCAN+rVV10": {"on_each_member's_sign": {"agree": 5, "disagree": 0}, "on_each_pair's_order": {"agree": 7, "disagree": 2, "too_close_to_tell": 1}, "mean_difference": -0.944, "mean_absolute_difference_as_percent_of_the_mean_size": 14.8, "mean_absolute_difference_in_changes_between_members_as_percent_of_their_mean_size": 81.0}}}, {"quantity": "the reaction energy, to the product in the gas, in eV", "methods_and_checks": ["Plane-wave PAW DFT on slabs in the DFT code, with no zero-point terms. A learned potential proposed the structures, r²SCAN+rVV10 converged them, and any other method is a single point on those. This sort of step hasn't been checked against measurements. In a related check of 14 measured bonds of H, O, Cl and I atoms to metals, r²SCAN+rVV10 overbound by a mean 12% (28% in the four with a halogen), where RPBE erred by 5%. The methods' agreement is therefore also counted without them."], "members": [{"member": "O", "note": "Its own record lists a doubt.", "r²SCAN+rVV10": 6.18, "rev-vdW-DF2": 6.5, "RPBE": 5.18}, {"member": "F", "note": "Its own record lists a doubt.", "r²SCAN+rVV10": 5.94, "rev-vdW-DF2": 6.27, "RPBE": 5.11}, {"member": "Cl", "note": "Its own record lists a doubt.", "r²SCAN+rVV10": 6.22, "rev-vdW-DF2": 6.63, "RPBE": 5.31}, {"member": "Br", "note": "Its own record lists a doubt.", "r²SCAN+rVV10": 6.3, "rev-vdW-DF2": 6.71, "RPBE": 5.37}, {"member": "I", "note": "Its own record lists a doubt.", "r²SCAN+rVV10": 6.45, "rev-vdW-DF2": 6.83, "RPBE": 5.32}], "agreement": {"margin": 0.03, "all methods but RPBE": {"on_each_member's_sign": {"agree": 5, "disagree": 0}, "on_each_pair's_order": {"agree": 10, "disagree": 0}}, "all methods": {"on_each_member's_sign": {"agree": 5, "disagree": 0}, "on_each_pair's_order": {"agree": 8, "disagree": 1, "too_close_to_tell": 1}}, "rev-vdW-DF2 against r²SCAN+rVV10": {"on_each_member's_sign": {"agree": 5, "disagree": 0}, "on_each_pair's_order": {"agree": 10, "disagree": 0}, "mean_difference": 0.37, "mean_absolute_difference_as_percent_of_the_mean_size": 6.0, "mean_absolute_difference_in_changes_between_members_as_percent_of_their_mean_size": 22.8}, "RPBE against r²SCAN+rVV10": {"on_each_member's_sign": {"agree": 5, "disagree": 0}, "on_each_pair's_order": {"agree": 8, "disagree": 1, "too_close_to_tell": 1}, "mean_difference": -0.96, "mean_absolute_difference_as_percent_of_the_mean_size": 15.4, "mean_absolute_difference_in_changes_between_members_as_percent_of_their_mean_size": 60.5}}}]}